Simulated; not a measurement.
{"formula": "Sb3AsSe6", "space_group": "P2_1/m", "property": "electronic permittivity and Born charges", "method": {"name": "HSE06 perturbation theory, with the ions held, on the structure from r²SCAN+rVV10", "program": "dft", "known_error": "In our tests of HSE06 on 19 crystals without moments, the electronic permittivity was typically 2% from the measured one, and at worst 35% too low."}, "notes": ["The structure's stability wasn't tested in HSE06.", "The values leave out spin–orbit coupling."], "caution": "Some of these results are doubtful; see the notes after them.", "structure": {"cell": {"a": 11.885, "b": 3.915, "c": 12.497, "beta": 106.19}, "sites": [["Sb", "2e", 0.0604, 0.25, 0.3418], ["Sb", "2e", 0.4304, 0.25, 0.8607], ["Sb", "2e", 0.645, 0.25, 0.5652], ["As", "2e", 0.8254, 0.25, 0.0534], ["Se", "2e", 0.0347, 0.25, 0.8815], ["Se", "2e", 0.2438, 0.25, 0.2669], ["Se", "2e", 0.3849, 0.25, 0.0552], ["Se", "2e", 0.4249, 0.25, 0.604], ["Se", "2e", 0.7478, 0.25, 0.2128], ["Se", "2e", 0.8666, 0.25, 0.5075]], "relaxed_in": "r²SCAN+rVV10", "starting_structure": "a calculated one from the Alexandria database"}, "values": {"electronic_permittivity": null, "refractive_index": null, "principal_refractive_indices": null, "birefringence": null, "reflectance_below_the_gap": null, "electronic_polarisability_Å3_per_formula_unit": null, "electronic_permittivity_tensor": null, "born_charges_e": null}, "ground_state": {"method": "r²SCAN+rVV10", "program": "dft", "energy_above_hull_meV_per_atom": 44, "magnetic_order": "none"}, "notes_on_the_results": {"notes": ["The numbers that follow are only as calculated, and are too unsure to count as results. The response to a field didn't converge with the k-points of our usual mesh, and no finer one was run.", "Electronic permittivity ε∞, with the ions held: 16.22 along b, and from 8.85 to 15.32 in the plane of a and c, with a mean of 13.47. Well below the gap and above the vibrations, the mean gives a refractive index of 3.669, and the birefringence is 1.052. Light that passes straight through the layers has indices of 3.030 and 4.027, which differ by 0.997.", "Born charges in e, as means over directions, with their range over an element's sites: Sb +3.57 to +5.15, As +3.26, Se −3.46 to −2.11.", "Where the gap without exact exchange is narrow or closed, as it is here, HSE06's electronic permittivity can be far off.", "The remaining notes are on the crystal's structure and ground state.", "The ground state's band edges weren't searched for again with spin–orbit coupling, so its gap with that may be too wide.", "In r²SCAN+rVV10, a gap as narrow as this crystal's is often half the real one, or less."]}, "run_times": {"this_property": ["HSE06 single point (20 atoms, 18 k-points): 34 s on 16 vCPUs (AMD EPYC).", "HSE06 DFPT permittivity and Born charges with their ground state (20 atoms, 18 k-points): 44 min on 32 vCPUs (AMD EPYC).", "Together these used 24 vCPU-hours."]}}